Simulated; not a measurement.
{"material": "amorphous Al₀.₆Ta₀.₄O₁.₉ on monolayer MoS₂", "family": "amorphous insulators on monolayer channels", "design": {"channel": "MoS2", "host": "Al", "guest": "Ta", "share": 0.4, "nitrogen": 0}, "what": "one periodic stack of amorphous Al₀.₆Ta₀.₄O₁.₉ and monolayer MoS₂, with two interfaces", "formula": "Al24Mo12Ta16H8O80S24", "method": "A stack is periodic, with one perfect trigonal prismatic sheet of 12 formula units between the two faces of a film of the insulator. The film was melted and quenched alone by the learned potential PET-MAD, with every mass set to 25 u, and four hydrogens on each face, which extra anions balance (two H₂O in an oxide). Restraints kept it within 21 Å, the anions apart, and each hydrogen on an anion near its face. That potential, with D3's dispersion, laid the sheet on the film and set the stack's height. Then r²SCAN+rVV10 relaxed its atoms for up to about eight steps at Γ, and r²SCAN at one other k-point lined up the sheet and the film's middle by the potentials at their atoms. The insulator's edges are medians over 6 cells of the glass alone, which PET-MAD quenched and r²SCAN relaxed. They are from PBE0 with 1/ε∞ of exact exchange, in one snapshot of PET-MAD's zero-point and 300 K vibrations. The sheet is cut from the 2H crystal, as r²SCAN+rVV10 relaxes that. Its edges are the free sheet's in HSE06, each moved as spin–orbit coupling moves r²SCAN's. The code is our DFT code, but for the crystal, the spin–orbit shifts and the glass's ε∞, which are VASP's.", "check_against_measurements": {"summary": "This method failed its check, against 20 barriers for holes by photoemission on MoS₂ and WS₂ of one or more layers. A change of insulator was 1.31 eV off (root mean square), where 0.5 was allowed and predicting no change gives 1.28. The values were 1.0 eV off, and the worst, one each of TiO₂ and ZnO, 2.5 eV. Three changes of channel on silica were 0.95 eV off, against 0.57. Six conduction edges by internal photoemission were from 0.4 eV too low to 1.4 eV too high. These figures are from before hydrogen was tethered to the anions in the melt. The channel's gap, which the barrier for electrons subtracts, is unchecked, as are the density, the permittivity and the bonds.", "properties": {}}, "caveats": ["The barriers rest on the dipoles of the film's faces, which the potential and the assumed amount of hydrogen set, and the standard errors leave that out. The potential feels no long-range field, and nothing keeps a film unpolarised. So a stack's barriers are for the film's middle, between faces whose own can differ by 2 eV. An insulator that is grown on a sheet may meet it quite differently, and its screening of the sheet's gap isn't included.", "A stack has a gap if r²SCAN gives it over 0.3 eV at its one k-point. The others are averaged in, and the mean is unsound if they are the majority.", "By our own rule, a cell is partly crystallised if its cations' strongest Bragg peak is over half a perfect crystal's. Glassy ones have 0.15 to 0.4 of it, and some lie between.", "The hybrid's gaps of these glasses can miss those of real films by about 2 eV either way. Silica's is 9.9 eV against a measured 8.9 (Afanas'ev and Stesmans, 2000).", "The quick quench leaves defects in some films, such as molecules of water, or silicon with under four anions."], "against_photoemission": "This very pair wasn't compared. In the check's Al₂O₃ on monolayer MoS₂, the insulator's conduction edge over the channel's valence edge is 0.31 eV above one group's measured value, and the barrier for holes is 0.61 eV below one group's measured value. In the check's Al₂O₃ on multilayer MoS₂, the barrier for holes is within 0.1 eV of the median of 2 series of measurements (whose values span 0.0 eV). In the check's Al₀.₇₁Hf₀.₂₉O₁.₆₅ on multilayer MoS₂, the barrier for holes is 0.25 eV below one group's measured value. This design may miss by another amount.", "this_stack": {"electron_barrier_ev": 2.489, "hole_barrier_ev": 1.911, "r2scan_gap_at_one_k_point_ev": 2.07}, "mean_of_all_stacks": {"electron_barrier_ev": 1.763, "hole_barrier_ev": 2.636, "percent_with_a_gap": 100.0}, "partly_crystallised": false, "strongest_bragg_peak_of_the_cations": 0.299, "closest_pair_across_without_hydrogen": {"atoms": "S–O", "angstrom": 3.1}, "hydrogens_on_no_anion": 0, "quench_ps": 13.8, "structure_from_learned_potential": {"lattice_angstrom": [[11.0, 0.0, 0.0], [-5.5, 9.526, 0.0], [0.0, 0.0, 26.943]], "sites_fractional": [["Mo", 0.163, 0.6612, 0.0547], ["S", 0.8297, 0.328, 0.9975], ["S", 0.8295, 0.3285, 0.1128], ["Mo", 0.3299, 0.9952, 0.0547], ["S", 0.9958, 0.6612, 0.9973], ["S", 0.9962, 0.6606, 0.1128], ["Mo", 0.1628, 0.1606, 0.0553], ["S", 0.8283, 0.8262, 0.9986], ["S", 0.8289, 0.8271, 0.1131], ["Mo", 0.3301, 0.4946, 0.0549], ["S", 0.9962, 0.1611, 0.9979], ["S", 0.9962, 0.1615, 0.1131], ["Mo", 0.4969, 0.8277, 0.0544], ["S", 0.1629, 0.4941, 0.9972], ["S", 0.1632, 0.4947, 0.1125], ["Mo", 0.4967, 0.3275, 0.0551], ["S", 0.1622, 0.994, 0.9975], ["S", 0.1632, 0.9943, 0.1127], ["Mo", 0.6616, 0.6596, 0.0554], ["S", 0.3298, 0.3271, 0.9975], ["S", 0.3299, 0.3281, 0.1127], ["Mo", 0.8289, 0.9942, 0.0557], ["S", 0.4967, 0.6607, 0.9972], ["S", 0.4957, 0.6616, 0.1126], ["Mo", 0.6626, 0.1606, 0.0552], ["S", 0.3299, 0.8285, 0.9971], ["S", 0.3313, 0.8295, 0.1115], ["Mo", 0.8292, 0.4945, 0.055], ["S", 0.4966, 0.1614, 0.9973], ["S", 0.4962, 0.1611, 0.1127], ["Mo", 0.9963, 0.8272, 0.0554], ["S", 0.6625, 0.4941, 0.9976], ["S", 0.6629, 0.4939, 0.1129], ["Mo", 0.9961, 0.3277, 0.0553], ["S", 0.6637, 0.9947, 0.9972], ["S", 0.6616, 0.9936, 0.1127], ["Ta", 0.3425, 0.2948, 0.6026], ["O", 0.4794, 0.5191, 0.7194], ["O", 0.8696, 0.0396, 0.3592], ["O", 0.1436, 0.5249, 0.5364], ["O", 0.4651, 0.2449, 0.3661], ["O", 0.0759, 0.5227, 0.8133], ["O", 0.9169, 0.6309, 0.7679], ["Ta", 0.5315, 0.9373, 0.3104], ["Al", 0.2638, 0.5673, 0.5889], ["Al", 0.5504, 0.8254, 0.5867], ["O", 0.1174, 0.7887, 0.2976], ["O", 0.6276, 0.8415, 0.3087], ["Al", 0.5342, 0.1546, 0.3953], ["O", 0.7331, 0.2679, 0.6384], ["O", 0.3521, 0.7562, 0.3374], ["O", 0.1871, 0.2297, 0.4007], ["O", 0.105, 0.2806, 0.4878], ["O", 0.9885, 0.3795, 0.7006], ["Ta", 0.1866, 0.4041, 0.4266], ["Ta", 0.962, 0.4876, 0.7534], ["O", 0.5318, 0.7188, 0.6399], ["O", 0.9661, 0.9354, 0.6333], ["Ta", 0.2224, 0.0066, 0.6999], ["O", 0.9613, 0.6109, 0.4951], ["Ta", 0.2644, 0.6611, 0.7995], ["Al", 0.0735, 0.6514, 0.5543], ["O", 0.0278, 0.7731, 0.5794], ["O", 0.6548, 0.8992, 0.8388], ["Al", 0.8091, 0.9027, 0.311], ["Ta", 0.8804, 0.8104, 0.5773], ["Al", 0.8416, 0.4485, 0.5164], ["O", 0.9903, 0.3027, 0.5955], ["Ta", 0.9162, 0.4022, 0.638], ["O", 0.1897, 0.3261, 0.7607], ["O", 0.364, 0.0446, 0.7459], ["Ta", 0.0704, 0.8112, 0.47], ["O", 0.3655, 0.5737, 0.8158], ["Al", 0.0252, 0.3411, 0.5308], ["O", 0.177, 0.6438, 0.7328], ["O", 0.5926, 0.0874, 0.8077], ["O", 0.9118, 0.5467, 0.6819], ["O", 0.0409, 0.1152, 0.8195], ["O", 0.5005, 0.1405, 0.46], ["O", 0.4782, 0.3995, 0.4498], ["O", 0.8461, 0.7978, 0.8104], ["O", 0.4108, 0.2747, 0.5437], ["Al", 0.3115, 0.6915, 0.4966], ["Ta", 0.2253, 0.7138, 0.279], ["Al", 0.7341, 0.1448, 0.7595], ["Al", 0.334, 0.8174, 0.398], ["O", 0.6826, 0.816, 0.5526], ["O", 0.0764, 0.9701, 0.3561], ["O", 0.463, 0.985, 0.3717], ["O", 0.6958, 0.0228, 0.4859], ["O", 0.8534, 0.0822, 0.7691], ["O", 0.337, 0.8003, 0.8489], ["Al", 0.6608, 0.0849, 0.6418], ["O", 0.1997, 0.6637, 0.2105], ["O", 0.1505, 0.1827, 0.5732], ["O", 0.6365, 0.7316, 0.4508], ["Al", 0.5069, 0.906, 0.8234], ["O", 0.8169, 0.1541, 0.2064], ["O", 0.3688, 0.4787, 0.3885], ["Ta", 0.7603, 0.894, 0.4877], ["Al", 0.3784, 0.3178, 0.3924], ["Al", 0.1758, 0.7217, 0.6745], ["O", 0.4358, 0.826, 0.7641], ["O", 0.1491, 0.0021, 0.4891], ["O", 0.7153, 0.2022, 0.4084], ["Al", 0.4843, 0.5711, 0.4425], ["Al", 0.0722, 0.1029, 0.5078], ["Ta", 0.9816, 0.7665, 0.3535], ["O", 0.2923, 0.1433, 0.6505], ["O", 0.931, 0.7691, 0.4211], ["O", 0.99, 0.3178, 0.378], ["O", 0.3251, 0.8868, 0.673], ["O", 0.7969, 0.0506, 0.6375], ["Al", 0.693, 0.1833, 0.4754], ["O", 0.6945, 0.1193, 0.3149], ["O", 0.8258, 0.7553, 0.3237], ["O", 0.4102, 0.7835, 0.4465], ["O", 0.4339, 0.3271, 0.8066], ["O", 0.1782, 0.8197, 0.4121], ["O", 0.8753, 0.3111, 0.4992], ["O", 0.3945, 0.7079, 0.5556], ["O", 0.1567, 0.5517, 0.4111], ["O", 0.5438, 0.9738, 0.6004], ["Al", 0.4437, 0.9509, 0.7216], ["O", 0.2079, 0.7731, 0.5114], ["O", 0.6211, 0.0642, 0.7078], ["O", 0.7541, 0.7008, 0.7035], ["O", 0.8874, 0.9814, 0.2552], ["O", 0.7396, 0.6483, 0.6078], ["O", 0.878, 0.7948, 0.5066], ["Ta", 0.3763, 0.4301, 0.7762], ["Al", 0.9026, 0.691, 0.708], ["O", 0.6707, 0.3365, 0.5071], ["O", 0.8942, 0.9799, 0.8963], ["Ta", 0.5988, 0.603, 0.6608], ["O", 0.1213, 0.5321, 0.3031], ["O", 0.1028, 0.0307, 0.7399], ["Al", 0.5014, 0.2844, 0.49], ["O", 0.9084, 0.4949, 0.578], ["O", 0.9186, 0.0162, 0.5469], ["Al", 0.0224, 0.0621, 0.3925], ["O", 0.3266, 0.531, 0.475], ["O", 0.9361, 0.573, 0.3601], ["O", 0.3012, 0.4416, 0.6075], ["O", 0.0542, 0.1845, 0.6824], ["O", 0.8033, 0.3221, 0.7713], ["O", 0.5167, 0.4147, 0.6361], ["O", 0.9423, 0.0271, 0.4527], ["O", 0.4142, 0.8904, 0.2559], ["Ta", 0.9812, 0.1125, 0.6218], ["Al", 0.0339, 0.4922, 0.3604], ["Ta", 0.8441, 0.9549, 0.8292], ["O", 0.0765, 0.8083, 0.6887], ["Al", 0.8195, 0.1714, 0.3647], ["O", 0.1538, 0.6152, 0.6233], ["Al", 0.0476, 0.1579, 0.7485], ["H", 0.2615, 0.7281, 0.1857], ["H", 0.7864, 0.191, 0.2329], ["H", 0.9784, 0.9937, 0.2483], ["H", 0.8456, 0.0931, 0.2232], ["H", 0.5465, 0.1433, 0.8062], ["H", 0.8424, 0.9244, 0.9249], ["H", 0.8717, 0.7266, 0.7992], ["H", 0.1215, 0.1231, 0.8366]]}, "structure_after_r2scan": {"lattice_angstrom": [[11.0, 0.0, 0.0], [-5.5, 9.526, 0.0], [0.0, 0.0, 26.943]], "sites_fractional": [["Mo", 0.1772, 0.6423, 0.0527], ["S", 0.844, 0.3091, 0.9952], ["S", 0.8431, 0.3092, 0.111], ["Mo", 0.3444, 0.9764, 0.0528], ["S", 0.0108, 0.6425, 0.9949], ["S", 0.0109, 0.6423, 0.1109], ["Mo", 0.1774, 0.1424, 0.0533], ["S", 0.8431, 0.808, 0.996], ["S", 0.8437, 0.8087, 0.111], ["Mo", 0.344, 0.4758, 0.0529], ["S", 0.0112, 0.1434, 0.9958], ["S", 0.0103, 0.1422, 0.1114], ["Mo", 0.5114, 0.8089, 0.0526], ["S", 0.177, 0.4753, 0.995], ["S", 0.1779, 0.4763, 0.1109], ["Mo", 0.5107, 0.3086, 0.053], ["S", 0.1773, 0.9761, 0.9951], ["S", 0.1777, 0.9754, 0.111], ["Mo", 0.6761, 0.6414, 0.0532], ["S", 0.3438, 0.3087, 0.9951], ["S", 0.3444, 0.3096, 0.111], ["Mo", 0.8436, 0.9761, 0.0533], ["S", 0.5106, 0.6418, 0.9947], ["S", 0.5103, 0.6425, 0.111], ["Mo", 0.677, 0.1419, 0.0531], ["S", 0.3443, 0.8094, 0.9948], ["S", 0.3454, 0.8099, 0.1101], ["Mo", 0.8439, 0.4762, 0.0529], ["S", 0.5109, 0.1425, 0.9949], ["S", 0.5108, 0.1423, 0.1111], ["Mo", 0.0112, 0.809, 0.053], ["S", 0.6767, 0.4753, 0.995], ["S", 0.6769, 0.4753, 0.111], ["Mo", 0.0106, 0.3094, 0.0534], ["S", 0.6777, 0.976, 0.9948], ["S", 0.6765, 0.9751, 0.1111], ["Ta", 0.3443, 0.3053, 0.602], ["O", 0.4802, 0.5191, 0.7176], ["O", 0.8684, 0.0492, 0.3589], ["O", 0.1416, 0.5317, 0.5367], ["O", 0.4701, 0.2597, 0.3659], ["O", 0.077, 0.5288, 0.8124], ["O", 0.9183, 0.6416, 0.7682], ["Ta", 0.5334, 0.9579, 0.304], ["Al", 0.2637, 0.5759, 0.588], ["Al", 0.55, 0.8321, 0.5866], ["O", 0.0975, 0.7869, 0.296], ["O", 0.6162, 0.8504, 0.3136], ["Al", 0.5419, 0.1688, 0.3934], ["O", 0.7335, 0.271, 0.6382], ["O", 0.3515, 0.7713, 0.3345], ["O", 0.1867, 0.2381, 0.4005], ["O", 0.1041, 0.2896, 0.4882], ["O", 0.9957, 0.3953, 0.6998], ["Ta", 0.1855, 0.4122, 0.4272], ["Ta", 0.9616, 0.4959, 0.7532], ["O", 0.5315, 0.7259, 0.6399], ["O", 0.9804, 0.9512, 0.6331], ["Ta", 0.2123, 0.0096, 0.6973], ["O", 0.9623, 0.6197, 0.4953], ["Ta", 0.2649, 0.6692, 0.7993], ["Al", 0.0748, 0.6602, 0.5537], ["O", 0.0322, 0.7848, 0.578], ["O", 0.6488, 0.9029, 0.8379], ["Al", 0.7972, 0.909, 0.3121], ["Ta", 0.8861, 0.8237, 0.5772], ["Al", 0.8399, 0.4579, 0.517], ["O", 0.9899, 0.3108, 0.5967], ["Ta", 0.9139, 0.411, 0.6383], ["O", 0.1974, 0.3156, 0.7634], ["O", 0.3538, 0.0568, 0.7445], ["Ta", 0.0737, 0.8212, 0.4698], ["O", 0.368, 0.5821, 0.8113], ["Al", 0.024, 0.3486, 0.5318], ["O", 0.1778, 0.6537, 0.7325], ["O", 0.5922, 0.0972, 0.8093], ["O", 0.8945, 0.5439, 0.6834], ["O", 0.035, 0.1072, 0.8208], ["O", 0.5014, 0.1496, 0.4586], ["O", 0.4755, 0.407, 0.4505], ["O", 0.8297, 0.79, 0.8097], ["O", 0.4063, 0.2762, 0.543], ["Al", 0.3153, 0.7033, 0.4948], ["Ta", 0.2178, 0.7239, 0.2793], ["Al", 0.7339, 0.1506, 0.7611], ["Al", 0.3395, 0.8345, 0.3957], ["O", 0.6839, 0.8248, 0.553], ["O", 0.0713, 0.9746, 0.3572], ["O", 0.4657, 0.0002, 0.3685], ["O", 0.6939, 0.0306, 0.487], ["O", 0.8521, 0.0871, 0.7706], ["O", 0.3349, 0.8036, 0.8505], ["Al", 0.6614, 0.0885, 0.6431], ["O", 0.1978, 0.661, 0.2123], ["O", 0.1495, 0.1943, 0.5733], ["O", 0.6356, 0.7399, 0.4518], ["Al", 0.5026, 0.915, 0.8252], ["O", 0.6609, 0.0373, 0.2342], ["O", 0.3679, 0.4874, 0.3891], ["Ta", 0.76, 0.903, 0.488], ["Al", 0.3782, 0.3271, 0.3923], ["Al", 0.184, 0.7329, 0.6743], ["O", 0.431, 0.8421, 0.7651], ["O", 0.1501, 0.0123, 0.4891], ["O", 0.7205, 0.2168, 0.411], ["Al", 0.4839, 0.5791, 0.4427], ["Al", 0.0718, 0.1116, 0.5082], ["Ta", 0.9727, 0.7711, 0.3539], ["O", 0.2888, 0.1577, 0.6516], ["O", 0.9296, 0.7754, 0.4225], ["O", 0.9919, 0.3263, 0.38], ["O", 0.3268, 0.9014, 0.673], ["O", 0.7977, 0.0546, 0.6378], ["Al", 0.6912, 0.1913, 0.4767], ["O", 0.6936, 0.1421, 0.3199], ["O", 0.8167, 0.7628, 0.3255], ["O", 0.4116, 0.796, 0.4445], ["O", 0.4575, 0.3504, 0.8093], ["O", 0.18, 0.8297, 0.4117], ["O", 0.8722, 0.3179, 0.5018], ["O", 0.3951, 0.7165, 0.5547], ["O", 0.1538, 0.5593, 0.4135], ["O", 0.5426, 0.9791, 0.6017], ["Al", 0.4414, 0.9689, 0.723], ["O", 0.2101, 0.7817, 0.511], ["O", 0.6207, 0.0734, 0.7092], ["O", 0.7548, 0.7128, 0.7034], ["O", 0.8598, 0.9785, 0.253], ["O", 0.746, 0.6621, 0.6085], ["O", 0.8797, 0.8057, 0.5072], ["Ta", 0.3839, 0.4349, 0.7761], ["Al", 0.9006, 0.6971, 0.708], ["O", 0.6686, 0.3463, 0.5079], ["O", 0.8831, 0.9661, 0.8966], ["Ta", 0.6015, 0.6123, 0.6601], ["O", 0.1193, 0.5434, 0.3064], ["O", 0.0848, 0.0193, 0.7379], ["Al", 0.4995, 0.2909, 0.4895], ["O", 0.9088, 0.5055, 0.5785], ["O", 0.9189, 0.0257, 0.5477], ["Al", 0.0209, 0.0713, 0.3924], ["O", 0.3275, 0.5416, 0.4754], ["O", 0.9298, 0.5789, 0.363], ["O", 0.3012, 0.4509, 0.6077], ["O", 0.0493, 0.1924, 0.6851], ["O", 0.805, 0.3286, 0.7712], ["O", 0.5221, 0.4259, 0.6327], ["O", 0.9418, 0.0363, 0.4531], ["O", 0.3901, 0.9086, 0.2575], ["Ta", 0.9848, 0.1248, 0.6233], ["Al", 0.0306, 0.5008, 0.363], ["Ta", 0.8361, 0.9503, 0.8297], ["O", 0.0739, 0.807, 0.6862], ["Al", 0.8194, 0.1814, 0.3667], ["O", 0.1557, 0.6252, 0.6231], ["Al", 0.0445, 0.1554, 0.7506], ["H", 0.2613, 0.7151, 0.186], ["H", 0.7113, 0.1404, 0.233], ["H", 0.949, 0.9848, 0.2478], ["H", 0.7413, 0.017, 0.233], ["H", 0.558, 0.1631, 0.8119], ["H", 0.8452, 0.8989, 0.9237], ["H", 0.8645, 0.7245, 0.799], ["H", 0.1117, 0.112, 0.8396]]}, "definitions": "The barrier for holes is the channel's valence edge less the insulator's, and that for electrons is the insulator's conduction edge less the channel's. By our own rule, the glass's valence edge passes over one filled level for every 20 anions, which in oxides usually puts it 0.2 to 0.7 eV under the highest, and with nitrogen can put it further. Its conduction edge passes over up to as many empty levels that are spread over fewer than ten atoms.", "run_times": ["r²SCAN and HSE06 on the channel in our DFT code, 2 runs (3 to 12 atoms): 8 to 30 s each on 16 vCPUs (AMD EPYC, Intel Xeon).", "melt, quench and vibrations of the glass with PET-MAD, 6 runs (110 atoms): 2,132 to 2,252 s each on 4 vCPUs (AMD EPYC).", "r²SCAN relaxation of the glass in our DFT code, 6 runs (110 atoms): 205 to 323 s each on 16 vCPUs (AMD EPYC, Intel Xeon).", "levels of the glass in our DFT code, once with HSE06 and twice with dielectric-dependent PBE0, 6 runs (110 atoms): 183 to 778 s each on 16 vCPUs (AMD EPYC, Intel Xeon).", "melt and quench of the film with PET-MAD, 16 runs (128 atoms): 789 to 2,928 s each on 4 vCPUs (AMD EPYC, Intel Xeon).", "relaxation of the sheet on the film with PET-MAD and D3, 16 runs (164 atoms): 311 to 569 s each on 4 vCPUs (AMD EPYC).", "r²SCAN+rVV10 relaxation of the stack in our DFT code, 16 runs (164 atoms): 71 to 203 s each on 16 vCPUs (AMD EPYC, Intel Xeon)."]}